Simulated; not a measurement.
{"formula": "Rh2VSn", "space_group": "I4/mmm", "property": "relaxed structure and ground state", "method": {"name": "PBE+D3", "program": "dft", "in_general": "The crystal is relaxed with density functional theory in a plane-wave PAW code, using PBE+D3, with spin. That is PBE, a GGA functional, with the D3(BJ) correction for dispersion forces. DFT starts from a learned potential's guess (PET-MAD or PET-OMat) where that lies near the starting structure, and from the starting structure too where the guess goes far. A few collinear magnetic orders are tried wherever a moment survives, and the relaxation keeps the starting symmetry unless such an order lowers it. All this is at 0 K, for perfectly ordered crystals, without zero-point energy, spin–orbit coupling or a Hubbard U."}, "values": {"volume_Å3_per_atom": 14.88, "density_g_per_cm3": 10.48, "formation_energy_eV_per_atom": -0.439, "band_gap_eV": 0.0, "magnetic_order": "ferromagnetic", "net_spin_moment_μB_per_formula_unit": 1.21, "largest_atomic_spin_moment_μB": 1.06}, "structure": {"cell": {"a": 4.03, "c": 7.33}, "sites": [["Rh", "4d", 0, 0.5, 0.25], ["V", "2a", 0, 0, 0], ["Sn", "2b", 0, 0, 0.5]], "relaxed_in": "PBE+D3", "starting_structure": "a measured one from the Crystallography Open Database", "before_relaxation": {"space_group": "I4/mmm", "cell": {"a": 4.062, "c": 7.291}, "sites": [["Rh", "4d", 0, 0.5, 0.25], ["V", "2a", 0, 0, 0], ["Sn", "2b", 0, 0, 0.5]]}}, "measured": ["Measured at an unlisted temperature: a = 4.062 Å and c = 7.291 Å (Suits, Solid State Communications 18, 423, 1976; COD 1522974). The relaxed volume is 1.0% smaller."], "notes_on_the_results": {"notes": ["Relaxed Rh₂VSn: space group I4/mmm, 4 atoms in the primitive cell, 14.88 Å³ per atom, 10.48 g/cm³", "Neighbours: Rh has 4 V at 2.72 Å, 4 Sn at 2.72 Å and 4 Rh at 2.85 Å [cuboctahedron]. V has 8 Rh at 2.72 Å and 4 Sn at 2.85 Å [cuboctahedron]. Sn has 8 Rh at 2.72 Å and 4 V at 2.85 Å [cuboctahedron].", "Formation energy: −0.439 eV per atom, from fcc Rh (space group Fm-3m), bcc V (space group Im-3m) and white Sn (space group I4_1/amd; PBE+D3 puts this form 49 meV per atom lower than grey Sn).", "Magnetism: ferromagnetic, with a net moment of 1.21 μB per formula unit (μ₀M = 0.237 T). The moments within atomic spheres, whose radii are about 0.4 of each atom's shortest bond and so grow with it, are V 1.06 μB.", "This is the lowest state found from eight collinear starts. On the structure relaxed from parallel spins, rougher runs with fewer k-points give the states these energies in meV per V, by the share of V–V pairs that are opposed: parallel, 0; half at 4.03 Å, half at 4.64 Å and none at 7.33 Å, +4.7; half at 4.03 Å, half at 4.64 Å and all at 7.33 Å, +5.5; none at 4.03 Å, all at 4.64 Å and none at 7.33 Å, +8.2; all at 4.03 Å, half at 4.64 Å and all at 7.33 Å, +24. With each relaxed and with the full k-points, the best other state of short period lies 5.9 meV per V higher. An order that turns over less often, as with two layers up and two down, or unevenly, as with one spin in four, lies closer to parallel spins, at +4.3 meV per V with the full k-points, but isn't counted as the best other state. The list leaves out further states, from +23 up.", "Band gap (PBE+D3): none, so it is a metal. The density of states at the Fermi level, averaged over about 0.1 eV, is 0.93 per eV per atom. Its spin polarisation is 75%, in favour of the majority spin."]}, "run_times": {"this_calculation": ["PBE+D3 single point, 10 runs: from 3 s (4 atoms, 576 k-points, light settings) to 40 s (16 atoms, 180 k-points, spin-polarised, light settings) on 4 vCPUs, summing to 2.5 min.", "PBE+D3 single point, 2 runs (spin-polarised): 18 s (8 atoms, 1,728 k-points) and 24 s (16 atoms, 864 k-points) on 16 vCPUs (AMD EPYC).", "PBE+D3 relaxation (4 atoms, 600 k-points, spin-polarised, 5 steps): 11 s on 4 vCPUs (Intel Xeon).", "PBE+D3 relaxation, 3 runs (spin-polarised): from 14 s (4 atoms, 3,456 k-points, 4 steps) to 58 s (16 atoms, 864 k-points, 4 steps) on 16 vCPUs, summing to 2.1 min.", "PBE+D3 single point with band energies (4 atoms, 3,456 k-points, bands at 301 k-points, spin-polarised): 17 s on 4 vCPUs (AMD EPYC).", "s-dftd3, D3 dispersion energies at several volumes (4 atoms): 2 s on 4 vCPUs (AMD EPYC).", "Together these used 56 vCPU-minutes."]}}